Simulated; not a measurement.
{"formula": "Fe2CuGa", "space_group": "I4/mmm", "property": "band gap", "method": {"name": "HSE06, without phonons or spin–orbit coupling", "program": "dft", "known_error": "In our tests HSE06 closed several narrow gaps, of up to 0.3 eV, and an optical one of 0.75 eV. A zero can also be false where the real crystal has a lower symmetry."}, "notes": ["The remaining notes are on the crystal's structure and ground state.", "r²SCAN puts the magnetic metals Cr, Fe and Co too low in energy beside many of their compounds, so one that has been made can seem unstable, most of all where that element is among its competing phases.", "r²SCAN can give a metal moments that are too large, or that the real one lacks, and can choose the wrong order."], "structure": {"cell": {"a": 3.551, "c": 7.732}, "sites": [["Fe", "4d", 0, 0.5, 0.25], ["Cu", "2a", 0, 0, 0], ["Ga", "2b", 0, 0, 0.5]], "relaxed_in": "r²SCAN", "starting_structure": "a calculated one from the Alexandria database"}, "values": {"band_gap_eV": 0.0}, "ground_state": {"method": "r²SCAN", "program": "dft", "energy_above_hull_meV_per_atom": 50, "band_gap_eV": 0.0, "magnetic_order": "ferromagnetic"}, "notes_on_the_results": {"notes": ["Neither spin has a gap at the Fermi level in HSE06."]}, "run_times": {"this_property": ["HSE06 single point with band energies (4 atoms, 432 k-points, bands at 5 k-points, spin-polarised): 25 s on 16 vCPUs (AMD EPYC).", "HSE06 single point (4 atoms, 432 k-points, spin-polarised): 13 s on 16 vCPUs (AMD EPYC).", "Together these used 10 vCPU-minutes."]}}